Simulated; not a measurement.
{"formula": "Gd1.5Ho0.5Ti2O7", "space_group": "Fd-3m", "property": "random alloy", "of": {"alloy": "(Gd1-xHox)2Ti2O7", "x": 0.25}, "method": {"name": "r²SCAN on a special quasirandom cell of 88 atoms, at 0 K and without the entropy of mixing; the gap is HSE06's without spin–orbit coupling, from that cell's highest filled level to its lowest empty one", "program": "Our DFT code, and icet 4.0 for the arrangement"}, "notes": ["The gap is that of one small arrangement, whose outermost levels may lie on a few atoms, so it can differ in a larger cell.", "Real 4f levels can lie within the gap, and absorb light below it.", "In our tests two codes' mixing energies differed by up to 1.3 meV per atom, which here would be 0.04 eV in the interaction parameter.", "Holding 4f in the core leaves false steps in volume: in our tests on insulators it was about 2% too large with Pr or Nd and 1 to 2% too small with Dy to Tm, against about 0.5% too large with La, Y or Lu. So the end members' difference in size, and the mixing energy that comes from it, can be far off where that difference is small.", "All these orders and moments are of the electrons outside the 4f shells of Ho, which are held in the core. Real 4f moments add to or oppose them, and can outweigh them.", "r²SCAN can choose the wrong magnetic order for an end member, or give one to a crystal that really has none.", "The cell holds only 4 Ho atoms, so it is a rough stand-in for a random alloy.", "The distances are means over each shared site's 8 nearest atoms in the structure that is given, and leave out any bond that the cell has formed since.", "Ho is calculated as trivalent, with its 4f electrons held in the core, so their moment and levels are left out. Its PAW file is pslibrary's, regenerated with an added f projector that was set by agreement with VASP.", "Holding 4f in the core leaves false steps in formation energy from one lanthanide to the next. In our tests against measurement, and relative to La₂O₃, the sesquioxides in plain r²SCAN are bound too weakly by 0.4 eV for each Pr, 0.25 for Nd and 0.1 for Sm, and too strongly by up to 0.1 for Tb to Er and 0.2 for Tm. Gd's and Lu's, with 4f in the valence, are 0.15 and 0.2 too weak on that scale. The steps are smaller in alloys. A frozen 4f shell overstates the lanthanides' contraction. In our r²SCAN tests against measured cells, insulators' volumes were typically 2% too large with Pr or Nd and 1 to 2% too small with Dy to Tm, against 0.5% too large with Y, La or Lu."], "caution": "Some of these results are doubtful; see the notes after them.", "structure": {"origin_choice": 2, "cell": {"a": 10.151}, "sites": [[{"Gd": 0.75, "Ho": 0.25}, "16c", 0, 0, 0], ["Ti", "16d", 0.5, 0.5, 0.5], ["O", "8a", 0.125, 0.125, 0.125], ["O", "48f", 0.4218, 0.125, 0.125]], "relaxed_in": "r²SCAN", "starting_structure": "one between the relaxed Gd2Ti2O7 and Ho2Ti2O7, both begun in the structure of Gd2Ti2O7, which is a calculated one from the Materials Project"}, "values": {"band_gap_eV": 4.46, "mixing_energy_meV_per_atom": 0.4, "interaction_parameter_eV_per_shared_site": 0.01, "formation_energy_eV_per_atom": -3.611, "net_spin_moment_without_the_4f_moments_of_Ho_μB_per_atom": 0.0, "mean_sizes_of_spin_moments_in_atomic_spheres_without_the_4f_moments_of_Ho_μB": {"Gd": 6.82}, "density_g_per_cm3": 6.68, "volume_Å3_per_atom": 11.89, "volume_above_vegards_law_percent": 0.1, "mean_lengths_of_the_given_structures_bonds_Å": {"Gd–O": 2.43, "Ho–O": 2.41}}, "ground_state": {"method": "r²SCAN", "program": "our DFT code", "energy_above_hull_meV_per_atom": 4}, "notes_on_the_results": {"notes": ["The cell didn't keep the structure that is given, since the atoms of one kind of site moved 0.09 Å together, so its values are those of a distorted form.", "By a learned potential, Gd2Ti2O7 would distort in this structure and gain 2 meV per atom. Its energy and volume leave that out, while the alloy's cell was free to distort, so the mixing energy may be too low, and the departure from Vegard's law may be the distortion's.", "By a learned potential, Ho2Ti2O7 would distort in this structure and gain 1 meV per atom. Its energy and volume leave that out, while the alloy's cell was free to distort, so the mixing energy may be too low, and the departure from Vegard's law may be the distortion's.", "Among measured and predicted phases the hull is of Gd2Ti2O7 (Fd-3m) and Ho2Ti2O7 (P2_1), and lies 4 meV per atom below the end members in this structure, from which the mixing energy is taken.", "The cell's spins were started in the antiferromagnetic order that was found for Gd2Ti2O7. No other start was tried, so a lower state may exist, and a real alloy's spins may be disordered. The mixing energy is taken from each end member's own lowest state, which for Ho2Ti2O7 has no moments.", "The structure is the supercell's average, in Gd2Ti2O7's symmetry, and the atoms lie up to 0.18 Å from its sites. A learned potential took the relaxation's first steps, and DFT finished it.", "The formation energy is relative to ferromagnetic hcp Gd, hcp Ho (taken without spin, though weak 5d moments would lower that metal by about 20 meV per atom in r²SCAN with 4f frozen), ω-Ti (lower in r²SCAN than its usual form) and O₂ molecules."], "on_the_method": {"known_error": "In our tests on 35 oxides of early transition metals to which it gave over 4 eV, HSE06's gap was always wider than the measured one, mostly an edge of absorption, by 1.0 eV on average."}}, "run_times": {"this_property": ["Our DFT code, r²SCAN single point, 4 runs (22 atoms, 4×4×4 k-mesh, spin-polarised): from 10 s to 14 s (both of those: light settings) on 4 vCPUs (AMD EPYC), summing to 47 s.", "Our DFT code, r²SCAN single point, 5 runs (spin-polarised): from 10 s (22 atoms, 6×6×6 k-mesh) to 22 s (44 atoms, 32 k-points, light settings) on 16 vCPUs (AMD EPYC), summing to 80 s.", "Our DFT code, r²SCAN relaxation (22 atoms, 4×4×4 k-mesh, spin-polarised, 5 steps): 10 s on 16 vCPUs (AMD EPYC).", "Our DFT code, r²SCAN single point with band energies, 2 runs (22 atoms, 6×6×6 k-mesh, spin-polarised): 20 s (bands at 8 k-points) and 26 s (bands at 51 k-points) on 16 vCPUs (AMD EPYC).", "The learned potential PET-OMat, first guess at the structure, which DFT may not use (22 atoms): 7 s on 4 vCPUs (Intel Xeon).", "Our DFT code, r²SCAN single point, 2 runs (22 atoms): 16 s (6×6×6 k-mesh) and 17 s (4×4×4 k-mesh, spin-polarised) on 4 vCPUs (Intel Xeon).", "Our DFT code, r²SCAN single point (88 atoms, 45 k-points, spin-polarised): 11 min on 16 vCPUs (Intel Xeon).", "Our DFT code, r²SCAN relaxation (22 atoms, 4×4×4 k-mesh, 6 steps): 21 s on 4 vCPUs (Intel Xeon).", "Our DFT code, r²SCAN relaxation (88 atoms, 12 k-points, spin-polarised, 7 steps): 3.6 min on 16 vCPUs (Intel Xeon).", "Our DFT code, r²SCAN single point with band energies, 2 runs (22 atoms, 4×4×4 k-mesh): 6 s (bands at 5 k-points) and 19 s (bands at 20 k-points) on 4 vCPUs.", "Our DFT code, r²SCAN single point with band energies, 3 runs (88 atoms, 45 k-points, spin-polarised): from 6.2 min (bands at 7 k-points) to 15 min (bands at 15 k-points) on 16 vCPUs (Intel Xeon), summing to 29 min.", "The learned potential PET-OMat, relaxations of the shaken end members, with the choice of their supercell (88 atoms): 1.9 min on 4 vCPUs (AMD EPYC).", "icet and the learned potential PET-OMat, search for a special quasirandom structure, and its relaxation to start DFT from (88 atoms): 92 s on 4 vCPUs (AMD EPYC).", "Our DFT code, HSE06 single point with band energies (88 atoms, 8 k-points, bands at 1 k-point, spin-polarised): 35 min on 32 vCPUs (AMD EPYC).", "Together these used 32 vCPU-hours.", "Its runs, timed or not, include those on its pure end members."]}}